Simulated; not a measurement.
{"formula": "BaZrS3", "space_group": "Pnma", "property": "relaxed structure and ground state", "method": {"name": "B3LYP", "program": "dft", "in_general": "The crystal is relaxed with density functional theory in a plane-wave PAW code, using B3LYP, a hybrid functional that was fitted to molecules, with a fifth of exact exchange, with spin. DFT starts from a learned potential's guess (PET-MAD or PET-OMat) where that lies near the starting structure, and from the starting structure too where the guess goes far. A few collinear magnetic orders are tried wherever a moment survives, and the relaxation keeps the starting symmetry unless such an order lowers it. All this is at 0 K, for perfectly ordered crystals, without zero-point energy, spin–orbit coupling, a Hubbard U or long-range dispersion forces. Here r²SCAN relaxes each crystal first and searches its magnetic orders. B3LYP then relaxes it again on a coarser k-mesh, and its energy is corrected to the usual mesh by the change that r²SCAN shows between the two. In HSE06, where we tested it, that leaves an error of about 2 meV per atom in an insulator, and up to 20 in a metal. Where both functionals give a crystal no moments and a gap of over 0.15 eV, and r²SCAN shows that the coarser mesh displaces its structure, that is corrected in the same way."}, "structure": {"cell": {"a": 7.22, "b": 10.117, "c": 7.104}, "sites": [["Ba", "4c", 0.0491, 0.25, 0.4892], ["Zr", "4a", 0, 0, 0], ["S", "4c", 0.4921, 0.25, 0.5648], ["S", "8d", 0.2117, 0.5338, 0.7116]], "relaxed_in": "B3LYP", "starting_structure": "a calculated one from the Materials Project", "before_relaxation": {"space_group": "Pnma", "cell": {"a": 7.134, "b": 10.042, "c": 7.064}, "sites": [["Ba", "4c", 0.043, 0.25, 0.4912], ["Zr", "4a", 0, 0, 0], ["S", "4c", 0.4942, 0.25, 0.5609], ["S", "8d", 0.2133, 0.5318, 0.7134]]}}, "values": {"volume_Å3_per_atom": 25.95, "density_g_per_cm3": 4.16, "formation_energy_eV_per_atom": -2.116, "band_gap_eV": 2.28, "least_direct_gap_eV": 2.28, "magnetic_order": "none"}, "notes_on_the_results": {"notes": ["Relaxed BaZrS₃: space group Pnma, 20 atoms in the primitive cell, 25.95 Å³ per atom, 4.16 g/cm³", "Neighbours: Ba has 10 S (8 at 3.20 to 3.48 and 2 at 3.96 to 4.06 Å) [2 more S at 4.32 Å]. Zr has 6 S (2 at 2.57, 2 at 2.58 and 2 at 2.59 Å) [ZrS₆ octahedron]. S1 has 2 Zr at 2.57 Å (159° apart) and 4 Ba (2 at 3.20 to 3.24 and 2 at 3.96 to 4.06 Å). S2 has 2 Zr at 2.58 and 2.59 Å (157° apart) and 3 Ba (1 at 3.22, 1 at 3.41 and 1 at 3.48 Å).", "Formation energy: −2.116 eV per atom, from bcc Ba (space group Im-3m), hcp Zr (space group P6_3/mmc) and orthorhombic S₈ (space group Fddd).", "Magnetism: no moments.", "r²SCAN had relaxed the crystal to 25.15 Å³ per atom.", "Band gap (B3LYP): 2.28 eV, direct, at Γ. On this structure r²SCAN's gap is 1.40 eV, and direct."]}, "run_times": {"this_calculation": ["r²SCAN single point, 2 runs (20 atoms): 19 s (18 k-points) and 30 s (24 k-points, spin-polarised) on 4 vCPUs (Intel Xeon).", "r²SCAN single point, 2 runs (20 atoms): 8 s (128 k-points) and 15 s (72 k-points) on 16 vCPUs.", "r²SCAN relaxation (20 atoms, 24 k-points, 5 steps): 27 s on 4 vCPUs (Intel Xeon 6975P-C).", "B3LYP relaxation (20 atoms, 18 k-points, 4 steps): 79 s on 16 vCPUs (AMD EPYC).", "r²SCAN single point with band energies, 2 runs (20 atoms, 24 k-points): 4 s (bands at 18 k-points) and 13 s (bands at 42 k-points) on 16 vCPUs (AMD EPYC).", "B3LYP single point with band energies (20 atoms, 32 k-points, bands at 2 k-points): 31 s on 32 vCPUs (AMD EPYC).", "Together these used 53 vCPU-minutes."]}}